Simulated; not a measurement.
{"formula": "CePtAl2", "space_group": "Cmcm", "property": "orbital make-up of the electronic states", "method": {"name": "r²SCAN, with Löwdin's projections of the states", "program": "our DFT code", "known_error": "In our tests on 61 crystals, our DFT code and VASP agreed within 0.05 eV on a centre and 1 point on a share nine times in ten, but another choice of orbitals often changes a share by 10 to 60% of itself, and typically moves a centre by 0.1 eV, or by 0.3 for an early metal's d and 0.7 for a metal's p."}, "notes": ["Our DFT code projects the states on free atoms' orbitals, made orthogonal by Löwdin's method, and our own script averages over energy, so counts and shares are approximate.", "A shell's centre is the mean energy of the middle 80% of its filled states, over all its element's atoms, and its marks are the means around their 10% and 90% points. Its count includes its share of the bonds, so a formally empty shell has one too.", "Energies are from the Fermi level, and states are counted down to −12 eV, or −17 for Ce 5d and Al 3p. A shell may have gaps between its marks, so its centre is a mean and needn't be a level. Weight in a distant band can pull a mark far out, and the centre too.", "Densities of states are of both spins, and are converged to about 5%, except beside narrow peaks and in dips. Those at the Fermi level are averaged over about 0.1 eV, so beside a steep edge they take in its tail.", "The rest of the states lies in shells that aren't named, such as most elements' outer s, or in no orbital, as between the atoms. Most metals' empty p shells aren't projected on, so their neighbours' counts and shares take in part of that weight.", "The d shell of Ce is wide enough to take in part of the neighbours' states, so its weight in the filled states and at the Fermi level can be too high.", "These states are calculated without spin–orbit coupling, which would split Ce 4f and Pt 5d.", "The remaining notes are on the crystal's structure and ground state.", "r²SCAN leaves the 4f electron of trivalent Ce at the Fermi level, which can make an insulator a metal. A partly filled 4f shell has several states in r²SCAN, and a calculation can end in one that is up to 0.1 eV per atom above the lowest.", "r²SCAN can give a metal moments that are too large, or that the real one lacks, and can choose the wrong order."], "caution": "The crystal's structure or ground state is in some doubt; see the notes after the results.", "values": {"filled_shells": {"Ce 5d": {"electrons_per_atom": 2.2, "centre_eV": -2.19, "lower_mark_eV": -5.9, "upper_mark_eV": -0.3}, "Ce 4f": {"electrons_per_atom": 1.1, "centre_eV": -0.28, "lower_mark_eV": -1.5, "upper_mark_eV": -0.1}, "Pt 5d": {"electrons_per_atom": 8.9, "centre_eV": -4.14, "lower_mark_eV": -5.5, "upper_mark_eV": -2.6}, "Al 3p": {"electrons_per_atom": 2.1, "centre_eV": -2.91, "lower_mark_eV": -6.7, "upper_mark_eV": -0.5}}, "states_at_the_fermi_level_per_eV_per_atom": 0.59, "mean_states_per_eV_per_atom_in_ranges_from_the_fermi_level": {"−1.5 to 0 eV": 0.71, "−0.3 to 0 eV": 1.14, "0 to 0.3 eV": 0.45, "0 to 1.5 eV": 1.34}, "shares_at_the_fermi_level_percent": {"Ce 4f": 37, "Ce 5d": 26, "Al 3p": 24, "Pt 5d": 5, "the rest": 7}, "states_at_the_fermi_level_per_eV_per_atom_of_its_element": {"Ce 5d": 0.62, "Ce 4f": 0.87, "Pt 5d": 0.12, "Al 3p": 0.29}}, "structure": {"cell": {"a": 4.223, "b": 11.124, "c": 7.067}, "sites": [["Ce", "4c", 0, 0.0572, 0.25], ["Pt", "4c", 0, 0.7824, 0.25], ["Al", "8f", 0, 0.3348, 0.0577]], "relaxed_in": "r²SCAN", "starting_structure": "a calculated one from the Materials Project"}, "ground_state": {"method": "r²SCAN", "program": "our DFT code", "energy_above_hull_meV_per_atom": 0, "magnetic_order": "antiferromagnetic", "kind_of_order_is_decided_in_this_method": false}, "notes_on_the_results": {"notes": ["Within 1.5 eV of the Fermi level the density of states, per eV and atom and averaged over about 0.1 eV, is highest (3.86) at the upper end of that range. Within 1.5 eV of the Fermi level it is lowest (0.33) at +0.40 eV.", "The remaining notes are on the crystal's structure and ground state.", "The magnetic order is undecided, since the lowest states are too close to rank with confidence."]}, "run_times": {"this_property": ["Our DFT code, r²SCAN single point with density of states (16 atoms, 175 k-points, 1,080-point k-mesh for the density of states, spin-polarised): 3.0 min on 16 vCPUs (AMD EPYC)."]}}